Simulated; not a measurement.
{"formula": "AgCuHgGeS4", "space_group": "I-4", "property": "electronic permittivity and Born charges", "method": {"name": "HSE06 perturbation theory, with the ions held, on the structure from r²SCAN", "program": "dft", "known_error": "In our tests of HSE06 on 19 crystals without moments, the electronic permittivity was typically 2% from the measured one, and at worst 35% too low."}, "notes": ["The structure's stability wasn't tested in HSE06.", "The remaining notes are on the crystal's structure and ground state.", "The ground state's two gaps alone don't show whether spin–orbit coupling has inverted the bands.", "r²SCAN puts Cu's and Ag's filled d levels too high, so such a compound's gap is typically 0.6 to 1.1 eV too narrow, and can close."], "caution": "Some of these results are doubtful; see the notes after them.", "values": {"electronic_permittivity": null, "refractive_index": null, "principal_refractive_indices": null, "birefringence": null, "reflectance_below_the_gap": null, "electronic_polarisability_Å3_per_formula_unit": null, "electronic_permittivity_tensor": null, "born_charges_e": null}, "structure": {"cell": {"a": 5.632, "c": 10.805}, "sites": [["Ag", "2a", 0, 0, 0], ["Cu", "2b", 0, 0, 0.5], ["Hg", "2c", 0, 0.5, 0.25], ["Ge", "2d", 0, 0.5, 0.75], ["S", "8g", 0.2051, 0.2579, 0.6237]], "relaxed_in": "r²SCAN", "starting_structure": "a calculated one from the Open Quantum Materials Database"}, "ground_state": {"method": "r²SCAN", "program": "dft", "energy_above_hull_meV_per_atom": 6, "magnetic_order": "none"}, "notes_on_the_results": {"notes": ["The numbers that follow are only as calculated, and are too unsure to count as results. The response to a field didn't converge with the k-points of our usual mesh, and no finer one was run.", "Electronic permittivity ε∞, with the ions held: 7.20 in the plane of a and b and 6.87 along c, with a mean of 7.09. Well below the gap and above the vibrations, the mean gives a refractive index of 2.662, and the birefringence is 0.061, with the lower index for a field along c.", "Born charges in e, as means over directions: Ag +1.10, Cu +0.88, Hg +2.75 (principal values +2.00, +3.12 and +3.12), Ge +2.96 (principal values +2.52, +3.19 and +3.19), S −1.92 (principal values −2.94, −1.62 and −1.21).", "Where the gap without exact exchange is narrow or closed, as it is here, HSE06's electronic permittivity can be far off.", "Spin–orbit coupling may invert the bands, and these values, which leave it out, could then be far off."]}, "run_times": {"this_property": ["HSE06 single point (8 atoms, 4×4×4 k-mesh): 34 s on 16 vCPUs (AMD EPYC).", "HSE06 DFPT permittivity and Born charges with their ground state (8 atoms, 4×4×4 k-mesh): 5.8 min on 16 vCPUs (AMD EPYC).", "Together these used 1.7 vCPU-hours."]}}